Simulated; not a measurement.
{"material": "CuPd(110) on VN(001) (rock salt structure)", "family": "metal films on conducting carbides and nitrides", "design": {"metal": "CuPd(110)", "substrate": "VN(001)"}, "interface": "CuPd(110) on VN(001) (rock salt structure)", "metal_structure": "caesium chloride", "model": "A clean film on a clean face, at 0 K. It is strained to a common cell with at least six of its atoms to a layer, and never to a smaller one or a multiple of that, even where the two lattices match, so it usually meets the face at many different sites. The work of adhesion is the work to part them, or twice the metal's surface energy if that is less. The contact angle follows from it by the Young–Dupré equation.", "method": "r²SCAN+rVV10 with PAW at 450 eV, in the DFT code. The learned potential PET-MAD searched for the face's reconstruction and the film's placing, and DFT relaxed the lowest that it found, with the ceramic's lower half held and the film's outer layers rigid. There is no dipole correction. Each material's crystal and surface energy, and an insulator's band edges, were calculated once beforehand, and aren't among this design's timed runs.", "check_against_measurements": {"summary": "The work of adhesion was compared with published wetting, mostly read at second hand (Samsonov 1980, Xiao 1996, Nicholas 1998, Frage 2002, and others). Nearly all is of liquid drops, whose works were divided by 0.78, the median ratio of the liquids' measured tensions to the calculated surface energies. Only six pairs on these crystals were scored, too few for a verdict. Changes between Ag, Cu, Co and Ni on TiN were 0.89 J/m² off, against 1.68 for predicting none. The one change of substrate was 2.7 J/m² off, against a single doubtful angle for Co on ZrN, so the least change is supported only for a change of metal. On TiN and TiC, Ag, Cu, Co and Sn came out 0.5 to 1.2 J/m² too high. Pairs that reacted in the laboratory or were disputed were left out, though some are allowed here, such as Co on TiC. The angle was not scored, and the height is unchecked. Those six are all on the rock salt structure. Two that were found later, Cu on Mo₂C and Ag on Ti₂SnC, were missed by 0.1 and 0.2 J/m². The second was calculated to wet fully, so its value is just twice silver's surface energy. The other structures are unchecked, as are films of Sb, Bi and compounds.", "properties": {"work of adhesion": {"bar": "missed, with an error in a change of 1.30 J/m² where at most 0.45 was allowed, on 4 independent changes where 8 were needed", "least_change_taken_as_resolved": "1.5 J/m²"}}}, "warnings": ["The film is perfectly ordered, and none of its elements is let gather at a face. Its contact angle is only formal."], "work_of_adhesion_J_per_m2": 2.06, "work_to_part_J_per_m2": 2.06, "work_to_part_before_sides_relax_J_per_m2": 2.25, "work_to_part_by_PET_MAD_J_per_m2": 1.52, "given_back_as_sides_relax_J_per_m2": {"film": 0.05, "ceramic": 0.14}, "contact_angle_degrees": 87, "metal_surface_energy_J_per_m2": 1.95, "ceramic_surface_energy_mean_of_both_faces_J_per_m2": 1.33, "first_layer_above_highest_ceramic_atom_angstrom": 2.21, "first_layer_to_nearest_ceramic_atom": {"Cu–V": {"least_angstrom": 2.63, "mean_angstrom": 2.76, "film_atoms": 6, "film_atoms_near_the_least": 6, "near_means_within_angstrom": 0.35}, "Cu–N": {"least_angstrom": 2.08, "mean_angstrom": 2.58, "film_atoms": 6, "film_atoms_near_the_least": 2, "near_means_within_angstrom": 0.35}, "Pd–V": {"least_angstrom": 2.62, "mean_angstrom": 2.71, "film_atoms": 6, "film_atoms_near_the_least": 6, "near_means_within_angstrom": 0.35}, "Pd–N": {"least_angstrom": 2.23, "mean_angstrom": 2.51, "film_atoms": 6, "film_atoms_near_the_least": 4, "near_means_within_angstrom": 0.35}}, "in_the_top_angstrom_of_a_cell_of_the_bare_face": "1 N and 1 V", "area_angstrom2": 75.4, "film_principal_strains": [0.0349, -0.0243], "angle_as_laid_between_film_shortest_in_plane_bond_and_face_shortest_repeat_degrees": 16.7, "k_mesh": [3, 3, 1], "crystals": ["CuPd is indexed in Pm-3m, with a = 2.966 Å, as DFT relaxed it. It started from the Crystallography Open Database's entry 9008813, which PET-MAD relaxed first."], "structure_relaxed_by_PET_MAD": {"cell_angstrom": [[-8.682, 0.0, 0.0], [-2.894, -8.682, 0.0], [0.0, 0.0, 25.976]], "elements": ["V", "V", "V", "V", "V", "V", "V", "V", "V", "N", "N", "N", "N", "N", "N", "N", "N", "N", "V", "V", "V", "V", "V", "V", "V", "V", "V", "N", "N", "N", "N", "N", "N", "N", "N", "N", "V", "V", "V", "V", "V", "V", "V", "V", "V", "N", "N", "N", "N", "N", "N", "N", "N", "N", "V", "V", "V", "V", "V", "V", "V", "V", "V", "N", "N", "N", "N", "N", "N", "N", "N", "N", "Pd", "Pd", "Pd", "Pd", "Pd", "Pd", "Cu", "Cu", "Cu", "Cu", "Cu", "Cu", "Pd", "Pd", "Pd", "Pd", "Pd", "Pd", "Cu", "Cu", "Cu", "Cu", "Cu", "Cu", "Pd", "Pd", "Pd", "Pd", "Pd", "Pd", "Cu", "Cu", "Cu", "Cu", "Cu", "Cu", "Pd", "Pd", "Pd", "Pd", "Pd", "Pd", "Cu", "Cu", "Cu", "Cu", "Cu", "Cu"], "positions_angstrom": [[-7.221, -4.343, 5.735], [-7.221, -1.449, 5.735], [-4.327, -4.343, 5.735], [-4.327, -1.449, 5.735], [-7.221, -7.237, 5.735], [-10.115, -4.343, 5.735], [-1.433, -1.449, 5.735], [-4.327, -7.237, 5.735], [-10.115, -7.237, 5.735], [-8.671, -2.895, 5.5], [-8.671, -0.001, 5.5], [-5.777, -2.895, 5.5], [-5.777, -0.001, 5.5], [-8.671, -5.789, 5.5], [-2.883, -2.895, 5.5], [-2.883, -0.001, 5.5], [-5.777, -5.789, 5.5], [-2.883, -5.789, 5.5], [-8.682, -5.788, 7.63], [-8.682, -2.894, 7.63], [-5.788, -5.788, 7.63], [-5.788, -2.894, 7.63], [-5.788, 0.0, 7.63], [-2.894, -5.788, 7.63], [-2.894, -2.894, 7.63], [-2.894, 0.0, 7.63], [0.0, 0.0, 7.63], [-7.235, -4.341, 7.63], [-7.235, -1.447, 7.63], [-4.341, -4.341, 7.63], [-4.341, -1.447, 7.63], [-7.235, -7.235, 7.63], [-1.447, -4.341, 7.63], [-1.447, -1.447, 7.63], [-4.341, -7.235, 7.63], [-10.129, -7.235, 7.63], [-7.24, -4.408, 9.889], [-7.169, -1.366, 9.833], [-4.279, -4.387, 9.846], [-4.46, -1.432, 9.85], [-7.16, -7.145, 9.869], [-1.481, -4.239, 9.811], [-1.447, -1.573, 9.814], [-4.39, -7.18, 9.866], [-10.11, -7.319, 9.874], [-8.619, -2.898, 9.712], [-0.037, -0.007, 9.715], [-5.801, -2.919, 9.716], [-5.731, 0.062, 9.702], [-8.714, -5.782, 9.724], [-2.96, -2.861, 9.702], [-2.888, -0.009, 9.732], [-5.767, -5.74, 9.69], [-2.849, -5.813, 9.71], [-8.667, -5.916, 11.728], [-8.788, -2.947, 11.712], [-5.768, -5.802, 11.725], [-5.792, -2.823, 11.723], [-8.757, -8.772, 11.722], [-2.998, -5.744, 11.72], [-2.81, -2.919, 11.708], [-5.768, -8.524, 11.728], [-11.468, -8.752, 11.717], [-7.242, -4.369, 11.812], [-7.261, -1.514, 11.896], [-4.35, -4.304, 11.825], [-4.324, -1.429, 11.786], [-7.244, -7.256, 11.901], [-10.137, -4.395, 11.781], [-1.449, -1.441, 11.758], [-4.308, -7.238, 11.884], [-10.141, -7.265, 11.897], [-14.411, -9.285, 14.266], [-10.535, -10.684, 14.076], [-15.438, -12.163, 14.16], [-11.578, -13.585, 14.231], [-16.328, -15.117, 14.187], [-12.587, -16.412, 14.112], [-8.138, -9.94, 14.173], [-12.99, -11.422, 14.232], [-9.161, -12.927, 14.15], [-13.982, -14.269, 14.325], [-10.108, -15.798, 14.002], [-12.026, -8.589, 14.33], [-7.687, -8.501, 16.236], [-12.498, -10.021, 16.336], [-8.654, -11.438, 16.259], [-13.466, -12.852, 16.331], [-9.621, -14.367, 16.229], [-14.433, -15.779, 16.343], [-14.941, -10.732, 16.295], [-11.036, -12.135, 16.262], [-15.895, -13.618, 16.273], [-12.039, -15.054, 16.286], [-16.838, -16.508, 16.315], [-10.085, -9.256, 16.238], [-14.424, -9.27, 18.379], [-10.566, -10.718, 18.379], [-15.389, -12.164, 18.379], [-11.53, -13.612, 18.379], [-16.354, -15.058, 18.379], [-12.495, -16.506, 18.379], [-8.154, -9.994, 18.379], [-12.977, -11.441, 18.379], [-9.119, -12.888, 18.379], [-13.942, -14.335, 18.379], [-10.083, -15.782, 18.379], [-12.013, -8.547, 18.379], [-7.672, -8.547, 20.476], [-12.495, -9.994, 20.476], [-8.636, -11.441, 20.476], [-13.46, -12.888, 20.476], [-9.601, -14.335, 20.476], [-14.424, -15.782, 20.476], [-14.907, -10.718, 20.476], [-11.048, -12.164, 20.476], [-15.872, -13.612, 20.476], [-12.013, -15.058, 20.476], [-16.836, -16.506, 20.476], [-10.084, -9.27, 20.476]]}, "structure_relaxed_by_DFT": {"cell_angstrom": [[-8.682, 0.0, 0.0], [-2.894, -8.682, 0.0], [0.0, 0.0, 25.976]], "elements": ["V", "V", "V", "V", "V", "V", "V", "V", "V", "N", "N", "N", "N", "N", "N", "N", "N", "N", "V", "V", "V", "V", "V", "V", "V", "V", "V", "N", "N", "N", "N", "N", "N", "N", "N", "N", "V", "V", "V", "V", "V", "V", "V", "V", "V", "N", "N", "N", "N", "N", "N", "N", "N", "N", "V", "V", "V", "V", "V", "V", "V", "V", "V", "N", "N", "N", "N", "N", "N", "N", "N", "N", "Pd", "Pd", "Pd", "Pd", "Pd", "Pd", "Cu", "Cu", "Cu", "Cu", "Cu", "Cu", "Pd", "Pd", "Pd", "Pd", "Pd", "Pd", "Cu", "Cu", "Cu", "Cu", "Cu", "Cu", "Pd", "Pd", "Pd", "Pd", "Pd", "Pd", "Cu", "Cu", "Cu", "Cu", "Cu", "Cu", "Pd", "Pd", "Pd", "Pd", "Pd", "Pd", "Cu", "Cu", "Cu", "Cu", "Cu", "Cu"], "positions_angstrom": [[-7.221, -4.343, 5.735], [-7.221, -1.449, 5.735], [-4.327, -4.343, 5.735], [-4.327, -1.449, 5.735], [-7.221, -7.237, 5.735], [-10.115, -4.343, 5.735], [-1.433, -1.449, 5.735], [-4.327, -7.237, 5.735], [-10.115, -7.237, 5.735], [-8.671, -2.895, 5.5], [-8.671, -0.001, 5.5], [-5.777, -2.895, 5.5], [-5.777, -0.001, 5.5], [-8.671, -5.789, 5.5], [-2.883, -2.895, 5.5], [-2.883, -0.001, 5.5], [-5.777, -5.789, 5.5], [-2.883, -5.789, 5.5], [-8.682, -5.788, 7.63], [-8.682, -2.894, 7.63], [-5.788, -5.788, 7.63], [-5.788, -2.894, 7.63], [-5.788, 0.0, 7.63], [-2.894, -5.788, 7.63], [-2.894, -2.894, 7.63], [-2.894, 0.0, 7.63], [0.0, 0.0, 7.63], [-7.235, -4.341, 7.63], [-7.235, -1.447, 7.63], [-4.341, -4.341, 7.63], [-4.341, -1.447, 7.63], [-7.235, -7.235, 7.63], [-1.447, -4.341, 7.63], [-1.447, -1.447, 7.63], [-4.341, -7.235, 7.63], [-10.129, -7.235, 7.63], [-7.262, -4.351, 9.809], [-7.166, -1.341, 9.816], [-4.305, -4.374, 9.804], [-4.403, -1.434, 9.802], [-7.127, -7.157, 9.822], [-1.464, -4.263, 9.777], [-1.424, -1.556, 9.783], [-4.372, -7.206, 9.783], [-10.12, -7.312, 9.778], [-8.62, -2.878, 9.713], [-0.039, -0.004, 9.698], [-5.798, -2.894, 9.724], [-5.714, 0.069, 9.688], [-8.697, -5.792, 9.71], [-2.945, -2.88, 9.706], [-2.88, -0.018, 9.708], [-5.763, -5.73, 9.689], [-2.856, -5.806, 9.694], [-8.642, -5.885, 11.684], [-8.799, -3.019, 11.693], [-5.827, -5.794, 11.673], [-5.773, -2.794, 11.707], [-8.74, -8.805, 11.661], [-3.0, -5.715, 11.678], [-2.771, -2.879, 11.684], [-5.782, -8.5, 11.685], [-11.446, -8.77, 11.684], [-7.237, -4.356, 11.83], [-7.267, -1.527, 11.897], [-4.36, -4.291, 11.814], [-4.301, -1.429, 11.814], [-7.264, -7.256, 11.892], [-10.148, -4.43, 11.785], [-1.44, -1.414, 11.759], [-4.308, -7.211, 11.838], [-10.125, -7.278, 11.843], [-14.424, -9.281, 14.186], [-10.553, -10.704, 14.031], [-15.476, -12.228, 14.051], [-11.614, -13.574, 14.16], [-16.332, -15.148, 14.082], [-12.574, -16.442, 14.034], [-8.135, -9.974, 14.085], [-13.028, -11.418, 14.148], [-9.206, -12.969, 14.024], [-13.985, -14.298, 14.249], [-10.12, -15.777, 13.967], [-12.029, -8.609, 14.247], [-7.708, -8.521, 16.132], [-12.517, -10.034, 16.228], [-8.668, -11.472, 16.134], [-13.491, -12.86, 16.22], [-9.624, -14.364, 16.126], [-14.444, -15.8, 16.23], [-14.962, -10.749, 16.172], [-11.059, -12.151, 16.174], [-15.9, -13.642, 16.165], [-12.044, -15.066, 16.178], [-16.86, -16.508, 16.204], [-10.097, -9.276, 16.142], [-14.444, -9.282, 18.253], [-10.586, -10.729, 18.253], [-15.409, -12.176, 18.253], [-11.55, -13.623, 18.253], [-16.374, -15.07, 18.253], [-12.515, -16.517, 18.253], [-8.174, -10.006, 18.253], [-12.997, -11.453, 18.253], [-9.138, -12.9, 18.253], [-13.962, -14.347, 18.253], [-10.103, -15.794, 18.253], [-12.032, -8.559, 18.253], [-7.692, -8.559, 20.35], [-12.515, -10.006, 20.35], [-8.656, -11.453, 20.35], [-13.48, -12.9, 20.35], [-9.621, -14.347, 20.35], [-14.444, -15.794, 20.35], [-14.926, -10.729, 20.35], [-11.068, -12.176, 20.35], [-15.891, -13.623, 20.35], [-12.032, -15.07, 20.35], [-16.856, -16.517, 20.35], [-10.103, -9.282, 20.35]]}, "run_times": ["search of a film's placings with PET-MAD (120 atoms): 146 s on 16 vCPUs (AMD EPYC).", "r²SCAN+rVV10 relaxation of a slab, 5 runs (48 to 120 atoms): 65 to 578 s each on 16 vCPUs (AMD EPYC, Intel Xeon)."]}